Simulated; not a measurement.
{"formula": "Ba4La3F17", "space_group": "P1", "property": "point defect", "of": {"defect": "interstitial Ba"}, "method": {"name": "r²SCAN supercell at one k-point, searched from several starting structures in PBEsol, corrected for its size, and set against HSE06's band edges", "program": "VASP 6.6.1, with our DFT code for the band edges and the permittivity, and pydefect 0.10.1 for the correction"}, "notes": ["Charges from +2 to 0 were calculated, in a supercell of 48 atoms whose images lie 9.6 Å apart. There, at one mean-value k-point, away from Γ, VASP relaxed eight defect structures with PBEsol, and then, with r²SCAN, the best at each charge that the defect held. A relaxation stops, often at its first step in the second functional, once it is predicted to gain under 4 meV more in the first or 8 meV in the second, and that gain is counted. One that runs out of steps may have up to 50 meV left. The size correction (after Kumagai and Oba) uses a static permittivity of 13.8 to 17.8 by axis.", "Each charge's spin was chosen at a k-point that splits degenerate levels, and in PBEsol unless another came close there, so a higher one may be the true one. Only its likeliest places were calculated, so a lower one may have been missed. Only the nearest neighbours are listed, so longer bonds may be left out.", "The remaining notes are on the crystal's structure and ground state.", "The gap of a halide in r²SCAN is typically 25 to 35% too narrow, by our tests."], "caution": "Some of these results are doubtful; see the notes after them.", "structure": {"cell": {"a": 9.575, "b": 9.58, "c": 9.618, "alpha": 73.19, "beta": 72.69, "gamma": 72.92}, "sites": [["Ba", "1a", 0, 0, 0], ["Ba", "1a", 0.0385, 0.6337, 0.7905], ["Ba", "1a", 0.4296, 0.8388, 0.6953], ["Ba", "1a", 0.4717, 0.473, 0.4725], ["Ba", "1a", 0.6248, 0.7884, 0.0478], ["Ba", "1a", 0.6755, 0.4254, 0.8497], ["Ba", "1a", 0.7802, 0.0441, 0.6344], ["Ba", "1a", 0.8422, 0.6804, 0.425], ["La", "1a", 0.1157, 0.2763, 0.5822], ["La", "1a", 0.1969, 0.8938, 0.3498], ["La", "1a", 0.2624, 0.5638, 0.1227], ["La", "1a", 0.3387, 0.2129, 0.9074], ["La", "1a", 0.5791, 0.1249, 0.2713], ["La", "1a", 0.9097, 0.3534, 0.1942], ["F", "1a", 0.0092, 0.5758, 0.116], ["F", "1a", 0.0648, 0.2899, 0.9604], ["F", "1a", 0.0849, 0.7787, 0.2252], ["F", "1a", 0.1178, 0.0472, 0.5296], ["F", "1a", 0.1815, 0.4914, 0.3946], ["F", "1a", 0.1888, 0.762, 0.9057], ["F", "1a", 0.2053, 0.3045, 0.1642], ["F", "1a", 0.2261, 0.0891, 0.7778], ["F", "1a", 0.2441, 0.3903, 0.6911], ["F", "1a", 0.2735, 0.992, 0.0828], ["F", "1a", 0.2805, 0.7198, 0.5664], ["F", "1a", 0.3502, 0.4618, 0.9009], ["F", "1a", 0.3792, 0.6889, 0.2481], ["F", "1a", 0.3842, 0.199, 0.4781], ["F", "1a", 0.4348, 0.9413, 0.3254], ["F", "1a", 0.4749, 0.6575, 0.9536], ["F", "1a", 0.4844, 0.3915, 0.19], ["F", "1a", 0.518, -0.0018, 0.8255], ["F", "1a", 0.541, 0.149, 0.03], ["F", "1a", 0.5613, 0.2816, 0.7122], ["F", "1a", 0.5984, 0.5975, 0.5995], ["F", "1a", 0.6526, 0.9442, 0.4826], ["F", "1a", 0.6977, 0.2483, 0.3842], ["F", "1a", 0.7101, 0.566, 0.2821], ["F", "1a", 0.7242, 0.748, 0.7438], ["F", "1a", 0.7579, 0.9072, 0.1907], ["F", "1a", 0.7814, 0.2275, 0.0888], ["F", "1a", 0.8076, 0.5287, 0.9924], ["F", "1a", 0.8703, 0.8792, 0.8751], ["F", "1a", 0.8996, 0.1917, 0.7596], ["F", "1a", 0.9351, 0.4864, 0.6631], ["F", "1a", 0.9318, 0.3595, 0.4335], ["F", "1a", 0.9867, 0.0822, 0.2741], ["F", "1a", 0.9857, 0.8138, 0.5294]], "relaxed_in": "r²SCAN", "starting_structure": "a guess, made by putting other elements into another crystal's structure, and relaxing or resizing it with learned potentials"}, "values": {"stable_charges": null, "transition_levels": null, "formation_energy_with_fermi_level_at_valence_band_top_eV": null, "formation_energy_with_fermi_level_in_mid_gap_eV": null}, "ground_state": {"method": "r²SCAN", "program": "our DFT code", "energy_above_hull_meV_per_atom": 0, "magnetic_order": "none"}, "notes_on_the_results": {"notes": ["The band edges are HSE06's, by our DFT code, 8.3 eV apart. Aligned by the mean electrostatic potential, HSE06's valence-band top lies 1.00 eV below r²SCAN's, and its conduction-band bottom 0.62 eV above r²SCAN's, whose gap is 6.66 eV with the supercell's settings. Unless it is said below, a deep level stays put while those edges move, so its depth changes by that edge's shift.", "The defect's levels aren't settled, since at a charge of 0 the whole cell rearranged. Started from the same rearrangement, the perfect supercell gains nothing that matters in PBEsol, so the rearrangement is the defect's own, and reaches too far for this cell.", "The study goes on without counting those runs of the defect, so none of the numbers below is settled. As the Fermi level rises through the gap, the defect's charge goes from +2 to +1, then 0. (+2/+1) lies 6.69 eV above the valence-band top and 1.59 eV below the conduction-band bottom. (+1/0) lies 7.19 eV above the valence-band top and 1.09 eV below the conduction-band bottom.", "At a charge of +2, it has 7 F at 2.48 to 2.57 Å, and one F atom has moved 0.9 Å away from it. At a charge of +1, with one unpaired electron and 71% of the atoms' spin on one Ba and one La, it has 7 F at 2.57 to 2.63 Å, and one F atom has moved 1.1 Å away from it. At a charge of 0, with two unpaired electrons and 43% of the atoms' spin on one Ba, it has 7 F at 2.56 to 2.70 Å, and one F atom has moved 1.2 Å away from it.", "Formation energy, not settled: 0.02 eV with the Fermi level in mid-gap (−8.26 eV at the valence-band top and 5.62 eV at the conduction-band bottom), under the conditions of growth that favour the defect most, with a chemical potential, counted from the element at 0 K, of −0.45 eV for Ba, in equilibrium with elemental La and solid BaF₂ from the Materials Project. Under the conditions that favour it least, it costs 10.01 eV more. Where the energy is below zero, the defect would form until it had moved the Fermi level.", "At a charge of +1 the defect can capture a hole from the valence-band top, which frees 6.69 eV. Its luminescence isn't settled, since its levels aren't, so these numbers are only for information. The atoms then move, by 3.9 amu^½ Å in mass-weighted distance, and give 1.11 eV to phonons, so the emission peaks at 5.58 eV. Of that relaxation, 0.60 eV is the correction for the cell's size, mostly for the ions' polarisation beyond it. The motion and its forces are only those within the cell. By the forces that set off that motion, the phonons' mean energy is 39 meV, and so the Huang–Rhys factor is 29. That makes the band 0.49 eV wide at half its height in the cold, and 0.61 eV at 300 K. The two states' parabolas cross 7.0 eV up, which is the classical barrier to capture without light. Any error in HSE06's gap passes into these energies.", "At a charge of 0 at least one starting structure didn't settle, or rearranged the whole cell, and is left out. Much of the conduction-band bottom lies on La, whose 4f levels r²SCAN misplaces, so the defect's levels are less sure than usual. No run was made at a negative charge, since the search stops where PBEsol shows no level of the defect's own for more electrons, so such a state isn't ruled out.", "These further numbers aren't settled. Another state at a charge of 0 isn't counted, since the whole cell rearranged. If it is counted, then by r²SCAN's own states, at +2, +1 and 0, (+1/0) lies 1.48 eV below the conduction-band bottom."], "on_the_method": {"known_error": "This sort of defect wasn't checked systematically, but donors' levels deeper than 0.1 eV were 0.4 eV from measured ones on average, and anion vacancies' 0.6 eV; formation energies were 0.5 eV off for Schottky and Frenkel pairs, nearly all in halides, and a like calculation of neutral oxygen vacancies was 0.8 eV off."}}, "run_times": {"this_property": ["Our DFT code, r²SCAN single point (48 atoms, 12 k-points): 8 s on 16 vCPUs (AMD EPYC).", "Our DFT code, HSE06 single point with band energies (48 atoms, 8 k-points, bands at 1 k-point): 7.0 min on 32 vCPUs (Intel Xeon).", "Our DFT code, r²SCAN single point with band energies (48 atoms, 3×3×3 k-mesh, bands at 4 k-points): 21 s on 16 vCPUs (Intel Xeon).", "Our DFT code, r²SCAN DFPT Γ-point phonons, permittivity and Born charges with their ground state (48 atoms, 12 k-points, further k-points of its own for the field's response): 6.0 min on 16 vCPUs (Intel Xeon).", "pydefect, finite-size charge corrections, 9 runs: 2 to 3 s each on 4 vCPUs, summing to 21 s.", "Its runs, timed or not, include those on the perfect crystal, and any on an element, but not those behind its hull of competing phases."]}}